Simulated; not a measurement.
{"formula": "Tl6SBr4", "space_group": "P4/mnc", "property": "phonon spectrum", "method": {"name": "harmonic phonons by finite displacements in r²SCAN+rVV10", "program": "The DFT code for the forces and phonopy 4.13 for the interpolation, with our own scripts for the force constants and sums", "known_error": "In our tests of r²SCAN on insulators without moments, the highest optical frequency at Γ, without any longitudinal shift, was typically 1.3% from the measured one (91 crystals) and the entropy at 298 K 1.2% (62), with nine in ten within about 6 and 4%, but one soft polar mode was 30% too low."}, "notes": ["The force constants are from frozen waves at 6 distinct wavevectors, on a superlattice that is at least 17 Å across.", "The LO–TO splitting is from Born charges and ε∞ found by perturbation theory with r²SCAN.", "The optical frequencies at Γ are without the shift of the longitudinal modes.", "The sums over the modes are given whether or not the crystal survives to each temperature, and leave out anharmonicity and thermal expansion.", "An instability between the calculated wavevectors could be missed, as could a weak one to a uniform strain.", "The Debye temperature is that of a Debye spectrum with the same mean frequency, and can lie far from the usual one, which rests on the sound waves.", "The dispersion's lines are in the reciprocal axes of the conventional cell, and run from Γ up to the wave that doubles the primitive cell. A point with * is interpolated, which is least sure for the lowest branches, and can make a real mode imaginary. At ζ = 0 the longitudinal modes have their shift for that direction.", "The vibrations are calculated without spin–orbit coupling, which can shift them with such heavy atoms.", "The remaining notes are on the crystal's structure and ground state.", "Without spin–orbit coupling, the gap in r²SCAN+rVV10 of a halide of Tl or Pb is typically about 10% too narrow.", "With spin–orbit coupling a gap in r²SCAN+rVV10 is usually too narrow, so it needn't be nearer the real one than the gap without."], "values": {"has_imaginary_modes": false, "highest_frequency_cm-1": 228, "optical_frequencies_at_gamma_cm-1": [16, 16, 24, 24, 30, 33, 33, 33, 33, 36, 36, 36, 36, 36, 36, 36, 37, 39, 41, 41, 42, 47, 49, 49, 55, 56, 56, 57, 59, 60, 61, 63, 63, 64, 66, 67, 67, 70, 70, 71, 71, 72, 77, 77, 77, 84, 84, 84, 84, 84, 88, 90, 90, 93, 101, 102, 106, 175, 175, 176, 176, 186, 187], "highest_longitudinal_frequency_at_gamma_cm-1": 221, "frequencies_at_zone_boundary_cm-1": {"Z": [14, 14, 14, 14, 28, 28, 28, 28, 34, 34, 34, 34, 34, 34, 37, 37, 38, 38, 39, 39, 39, 39, 45, 45, 51, 51, 53, 53, 53, 53, 54, 54, 58, 58, 66, 66, 66, 66, 73, 73, 73, 73, 73, 73, 75, 75, 81, 81, 81, 81, 82, 82, 89, 89, 92, 92, 94, 94, 108, 108, 176, 176, 176, 176, 226, 226], "M": [14, 14, 19, 19, 26, 26, 27, 27, 32, 32, 34, 34, 34, 34, 37, 37, 38, 38, 38, 38, 45, 45, 46, 46, 47, 47, 48, 48, 52, 52, 56, 56, 59, 59, 66, 66, 66, 66, 70, 70, 71, 71, 74, 74, 75, 75, 80, 80, 81, 81, 83, 83, 84, 84, 90, 90, 91, 91, 109, 109, 182, 182, 187, 187, 190, 190], "A": [18, 18, 18, 18, 26, 26, 28, 28, 28, 28, 30, 30, 36, 36, 36, 36, 36, 36, 40, 40, 47, 47, 47, 47, 49, 49, 54, 54, 56, 56, 56, 56, 56, 56, 65, 65, 65, 65, 66, 66, 67, 67, 75, 75, 77, 77, 77, 77, 77, 77, 79, 79, 89, 89, 89, 89, 94, 94, 100, 100, 186, 186, 186, 186, 222, 222], "X": [19, 19, 21, 21, 28, 28, 30, 30, 32, 32, 32, 32, 34, 34, 36, 36, 38, 38, 40, 40, 41, 41, 44, 44, 45, 45, 47, 47, 53, 53, 55, 55, 58, 58, 66, 66, 67, 67, 73, 73, 74, 74, 74, 74, 77, 77, 81, 81, 83, 83, 86, 86, 86, 86, 88, 88, 92, 92, 108, 108, 177, 177, 187, 187, 190, 190], "R": [20, 20, 25, 25, 27, 27, 28, 28, 31, 31, 32, 32, 35, 35, 36, 36, 39, 39, 42, 42, 43, 43, 44, 44, 49, 49, 50, 50, 53, 53, 56, 56, 58, 58, 66, 66, 68, 68, 70, 70, 72, 72, 74, 74, 76, 76, 77, 77, 84, 84, 85, 85, 86, 86, 88, 88, 88, 88, 104, 104, 176, 176, 185, 185, 224, 224]}, "dispersion_cm-1": {"(ζ, 0, 0)": {"ζ = 0": [0, 0, 0, 16, 16, 24, 24, 30, 33, 33, 33, 33, 36, 36, 36, 36, 36, 36, 36, 37, 39, 41, 41, 42, 47, 49, 49, 55, 56, 57, 57, 59, 60, 61, 63, 63, 64, 66, 67, 67, 70, 71, 71, 72, 77, 77, 77, 82, 84, 84, 84, 84, 88, 89, 91, 93, 101, 103, 106, 109, 175, 176, 176, 186, 187, 199], "ζ = 1/4*": [11, 12, 19, 19, 21, 26, 27, 29, 31, 32, 33, 34, 35, 35, 36, 36, 36, 38, 39, 39, 40, 41, 42, 42, 47, 47, 49, 50, 53, 56, 56, 57, 58, 60, 64, 66, 66, 68, 68, 69, 72, 72, 73, 75, 76, 76, 78, 83, 83, 83, 85, 86, 86, 88, 90, 91, 95, 99, 106, 109, 176, 176, 181, 187, 187, 197], "ζ = 1/2": [19, 19, 21, 21, 28, 28, 30, 30, 32, 32, 32, 32, 34, 34, 36, 36, 38, 38, 40, 40, 41, 41, 44, 44, 45, 45, 47, 47, 53, 53, 55, 55, 58, 58, 66, 66, 67, 67, 73, 73, 74, 74, 74, 74, 77, 77, 81, 81, 83, 83, 86, 86, 86, 86, 88, 88, 92, 92, 108, 108, 177, 177, 187, 187, 190, 190]}, "(ζ, ζ, 0)": {"ζ = 0": [0, 0, 0, 16, 16, 24, 24, 30, 33, 33, 33, 33, 36, 36, 36, 36, 36, 36, 36, 37, 39, 41, 41, 42, 47, 49, 49, 55, 56, 57, 57, 59, 60, 61, 63, 63, 64, 66, 67, 67, 70, 71, 71, 72, 77, 77, 77, 82, 84, 84, 84, 84, 88, 89, 91, 93, 101, 103, 106, 109, 175, 176, 176, 186, 187, 199], "ζ = 1/4*": [14, 14, 17, 25, 25, 26, 27, 30, 30, 32, 32, 34, 35, 35, 36, 36, 37, 38, 39, 39, 42, 42, 42, 42, 46, 48, 49, 51, 51, 55, 55, 56, 58, 62, 66, 66, 68, 68, 70, 70, 70, 70, 74, 74, 75, 77, 79, 81, 83, 83, 85, 86, 86, 87, 87, 91, 92, 97, 106, 109, 179, 180, 182, 187, 187, 194], "ζ = 1/2": [14, 14, 19, 19, 26, 26, 27, 27, 32, 32, 34, 34, 34, 34, 37, 37, 38, 38, 38, 38, 45, 45, 46, 46, 47, 47, 48, 48, 52, 52, 56, 56, 59, 59, 66, 66, 66, 66, 70, 70, 71, 71, 74, 74, 75, 75, 80, 80, 81, 81, 83, 83, 84, 84, 90, 90, 91, 91, 109, 109, 182, 182, 187, 187, 190, 190]}, "(0, 0, ζ)": {"ζ = 0": [0, 0, 0, 16, 16, 24, 24, 30, 33, 33, 33, 33, 36, 36, 36, 36, 36, 36, 36, 37, 39, 41, 41, 42, 47, 49, 49, 55, 56, 56, 57, 59, 60, 61, 63, 63, 66, 67, 67, 70, 70, 71, 71, 72, 77, 77, 77, 84, 84, 84, 84, 84, 85, 88, 89, 91, 101, 102, 103, 106, 175, 175, 176, 176, 187, 222], "ζ = 1/4*": [10, 10, 16, 16, 21, 25, 25, 31, 32, 32, 33, 33, 35, 35, 36, 37, 37, 38, 38, 39, 40, 40, 42, 47, 47, 50, 50, 52, 54, 55, 55, 57, 58, 61, 64, 64, 67, 67, 68, 71, 71, 72, 72, 76, 76, 77, 79, 81, 82, 82, 83, 83, 86, 90, 90, 90, 98, 99, 105, 107, 175, 175, 176, 176, 204, 227], "ζ = 1/2": [14, 14, 14, 14, 28, 28, 28, 28, 34, 34, 34, 34, 34, 34, 37, 37, 38, 38, 39, 39, 39, 39, 45, 45, 51, 51, 53, 53, 53, 53, 54, 54, 58, 58, 66, 66, 66, 66, 73, 73, 73, 73, 73, 73, 75, 75, 81, 81, 81, 81, 82, 82, 89, 89, 92, 92, 94, 94, 108, 108, 176, 176, 176, 176, 226, 226]}}, "density_of_states": {"bin_width_cm-1": 20, "percent_of_modes": [4, 26, 22, 21, 16, 3, 0, 0, 3, 4, 1, 1]}, "mean_frequency_cm-1": 69, "mean_frequency_by_element_cm-1": {"Tl": 46, "S": 181, "Br": 75}, "debye_temperature_of_the_mean_frequency_K": 132, "widest_gap_cm-1": 66, "branch_groups": [{"branches": 60, "range_cm-1": [0, 109], "kinetic_energy_percent": {"Tl": 60, "Br": 40}}, {"branches": 6, "range_cm-1": [175, 228], "kinetic_energy_percent": {"S": 93}}], "zero_point_energy_meV_per_atom": 12.8, "vibrational_free_energy_meV_per_atom": {"50 K": 9, "100 K": -3, "200 K": -45, "298 K": -98, "600 K": -307, "1000 K": -643}, "vibrational_entropy_J_per_K_mol_atoms": {"50 K": 16.6, "100 K": 30.9, "200 K": 47.3, "298 K": 57.0, "600 K": 74.3, "1000 K": 87.1}, "isochoric_heat_capacity_J_per_K_mol_atoms": {"50 K": 18.2, "100 K": 22.5, "200 K": 24.3, "298 K": 24.6, "600 K": 24.9, "1000 K": 24.9}, "isochoric_specific_heat_at_298_K_J_per_g_K": 0.172, "mean_on_site_force_constant_N_per_m": {"Tl": 31, "S": 64, "Br": 29}, "rms_displacement_along_one_axis_at_298_K_Å": {"Tl": 0.172, "S": 0.133, "Br": 0.172}, "rms_displacement_along_one_axis_at_0_K_Å": {"Tl": 0.047, "S": 0.058, "Br": 0.057}, "rms_displacement_by_axis_at_298_K_Å": {"Tl": {"c": 0.164, "perpendicular to c": 0.176}, "S": {"c": 0.125, "perpendicular to c": 0.137}, "Br": {"c": 0.179, "perpendicular to c": 0.168}}}, "measured": ["Measured: standard entropy 644 J/(mol K) (298 K, EMF)."], "structure": {"cell": {"a": 8.625, "c": 9.327}, "sites": [["Tl", "4e", 0, 0, 0.3053], ["Tl", "8h", 0.1152, 0.3219, 0], ["S", "2a", 0, 0, 0], ["Br", "8g", 0.1628, 0.6628, 0.25]], "relaxed_in": "r²SCAN+rVV10", "starting_structure": "a calculated one from the Materials Project"}, "ground_state": {"method": "r²SCAN+rVV10", "program": "dft", "energy_above_hull_meV_per_atom": 0, "magnetic_order": "none"}, "notes_on_the_results": {"notes": ["The zone's boundary is listed only where a wave doubles the cell. The softest mode there has 75% of its kinetic energy on Tl and 24% on Br, and moves the atoms mostly perpendicular to c. Tl moves furthest."]}, "run_times": {"this_property": ["r²SCAN+rVV10 single point (22 atoms, 32 k-points): 24 s on 4 vCPUs (AMD EPYC).", "r²SCAN+rVV10 single point, 47 runs: from 14 s (22 atoms, 32 k-points) to 57 s (44 atoms, 16 k-points) on 16 vCPUs (AMD EPYC), summing to 28 min.", "r²SCAN DFPT permittivity and Born charges with their ground state (22 atoms, 36 k-points, 5×5×5 k-mesh for the density and further k-points of its own for the field's response): 1.9 min on 16 vCPUs (AMD EPYC).", "phonopy, phonon spectrum and thermal properties from given force constants (22 atoms): 2 s on 4 vCPUs (AMD EPYC).", "phonopy, phonon density of states from given force constants (22 atoms): 2 s on 4 vCPUs (AMD EPYC).", "phonopy, phonon dispersion from given force constants (22 atoms): 2 s on 4 vCPUs (AMD EPYC).", "Together these used 8.1 vCPU-hours."]}}